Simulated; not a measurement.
{"formula": "CsKSnSe2S", "space_group": "C2/m", "property": "Bader charges", "method": {"name": "r²SCAN+rVV10, with Bader's analysis of the density", "program": "our DFT code", "known_error": "In our tests on over 100 crystals, our DFT code's and VASP's mean charges of an element differed by 0.01 e in the median, and by about 0.3 e at most, in perchlorates, where our DFT code's match a calculation with all the electrons."}, "notes": ["A Bader charge is not an oxidation state: in a salt it's usually smaller, and in an alloy it also counts how the atoms share the space.", "Our own script averages the atoms' charges, and gives any maximum of the density on a bond between two like atoms of a non-metal or metalloid to those atoms.", "The values leave out spin–orbit coupling.", "The remaining notes are on the crystal's structure and ground state.", "The gap in r²SCAN+rVV10 is typically 20 to 30% too narrow, by our tests."], "values": {"mean_charges_e": {"Cs": 0.8, "K": 0.83, "Sn": 1.38, "Se": -1.0, "S": -1.02}, "mean_basin_volumes_Å3": {"Cs": 39.9, "K": 22.9, "Sn": 20.3, "Se": 44.8, "S": 36.5}}, "structure": {"cell": {"a": 14.416, "b": 7.131, "c": 10.403, "beta": 128.48}, "sites": [["Cs", "4i", 0.201, 0, 0.8283], ["K", "4i", 0.4164, 0, 0.642], ["Sn", "4i", 0.1278, 0, 0.1962], ["Se", "4i", 0.1221, 0, 0.4277], ["Se", "4i", 0.3231, 0, 0.2588], ["S", "4g", 0, 0.2548, 0]], "relaxed_in": "r²SCAN+rVV10", "starting_structure": "a calculated one from the Open Quantum Materials Database"}, "ground_state": {"method": "r²SCAN+rVV10", "program": "our DFT code", "energy_above_hull_meV_per_atom": 4, "magnetic_order": "none"}, "notes_on_the_results": {"notes": ["The remaining notes are on the crystal's structure and ground state.", "The crystal's relaxation began in space group P-1 with 12 atoms in the primitive cell, and ended within 0.03 Å of the higher symmetry of space group C2/m."]}, "run_times": {"this_property": ["Our DFT code, r²SCAN+rVV10 single point with Bader charges (12 atoms, 120 k-points): 25 s on 16 vCPUs (Intel Xeon)."]}}